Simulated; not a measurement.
{"formula": "Zr2Sb", "space_group": "P-62m", "property": "electric field gradients and quadrupole couplings", "method": {"name": "r²SCAN", "program": "dft", "known_error": "In our tests on 74 crystals, 83 quadrupole couplings of various elements lay typically 10% from the measured ones, and within 25% four times in five, though small ones can be far off."}, "notes": ["The gradients are for atoms at rest. Vzz is the tensor's principal value of largest size. A coupling is the size of eQVzz/h, for the isotope's tabulated quadrupole moment Q (Stone, IAEA, INDC(NDS)-0833, 2021). A site's number counts its element's sites in the structure's order.", "Spin–orbit coupling is left out, which can move the gradients at and beside Sb. In our tests it moved some heavy elements' by next to nothing, and Bi's in Bi₂Se₃ by over half."], "caution": "Some of these results are doubtful; see the notes after them.", "values": {"sites": {"Zr1": {"Vzz_1e21_V_per_m2": -4.92, "asymmetry": 0.8, "isotope": "91Zr", "quadrupole_coupling_size_MHz": 20.9, "highest_NQR_line_MHz": 5.73}, "Zr2": {"Vzz_1e21_V_per_m2": 1.22, "asymmetry": 0.1, "isotope": "91Zr", "quadrupole_coupling_size_MHz": 5.18, "highest_NQR_line_MHz": 1.55}, "Sb1": {"Vzz_1e21_V_per_m2": -10.8, "asymmetry": 0.0, "Vzz_axis": "along c", "isotope": "121Sb", "quadrupole_coupling_size_MHz": 142, "highest_NQR_line_MHz": 42.7}, "Sb2": {"Vzz_1e21_V_per_m2": 4.83, "asymmetry": 0.0, "Vzz_axis": "along c", "isotope": "121Sb", "quadrupole_coupling_size_MHz": 63.5, "highest_NQR_line_MHz": 19.0}}}, "structure": {"cell": {"a": 7.689, "c": 4.013}, "sites": [["Zr", "3f", 0.4065, 0, 0], ["Zr", "3g", 0.7428, 0, 0.5], ["Sb", "1a", 0, 0, 0], ["Sb", "2d", "1/3", "2/3", 0.5]], "relaxed_in": "r²SCAN", "starting_structure": "a calculated one from the Alexandria database"}, "ground_state": {"method": "r²SCAN", "program": "dft", "energy_above_hull_meV_per_atom": 45, "magnetic_order": "none"}, "notes_on_the_results": {"notes": ["By Löwdin's projections, Sb1's p orbital along the axis of Vzz holds 1.22 electrons, and the two across it 1.23 each on average; Sb2's p orbital along the axis of Vzz holds 1.24 electrons, and the two across it 1.26 each on average. These counts move charge from anions to cations, so they compare only between sites with like neighbours, and to about 0.03 electron. In our tests an imbalance of under 0.2 electron followed the gradient poorly.", "At Zr1 and Zr2, a coarser mesh of k-points may change the gradient by up to a quarter, or by 0.04 × 10²¹ V/m² where it is small.", "The remaining notes are on the crystal's structure and ground state.", "The crystal lies 45 meV per atom above another structure of this formula, one from the Materials Project in space group I4/mmm."]}, "run_times": {"this_property": ["r²SCAN single point with electric field gradients (9 atoms, 2,420 k-points): 25 s on 16 vCPUs (Intel Xeon).", "r²SCAN single point with electric field gradients (9 atoms, 1,296 k-points): 72 s on 4 vCPUs (Intel Xeon).", "r²SCAN single point (9 atoms, 588 k-points): 47 s on 4 vCPUs (Intel Xeon).", "Together these used 15 vCPU-minutes."]}}